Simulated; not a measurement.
{"formula": "C10H12AgN3O6", "space_group": "P-1", "property": "electric field gradients and quadrupole couplings", "method": {"name": "r²SCAN+rVV10", "program": "dft", "known_error": "In our tests on 74 crystals, 83 quadrupole couplings of various elements lay typically 10% from the measured ones, and within 25% four times in five, though small ones can be far off."}, "notes": ["The gradients are for atoms at rest. Vzz is the tensor's principal value of largest size. A coupling is the size of eQVzz/h, for the isotope's tabulated quadrupole moment Q (Stone, IAEA, INDC(NDS)-0833, 2021). A site's number counts its element's sites in the structure's order.", "Our tests had no ²H, and no ¹⁴N in a molecule. Where water or a CH₃, NH₃ or NH₄ group turns, a measured coupling is an average, and can be far smaller.", "The remaining notes are on the crystal's structure and ground state.", "r²SCAN+rVV10 puts Cu's and Ag's filled d levels too high, so such a compound's gap is typically 0.6 to 1.1 eV too narrow, and can close."], "caution": "Some of these results are doubtful; see the notes after them.", "structure": {"cell": {"a": 7.751, "b": 8.441, "c": 10.298, "alpha": 80.69, "beta": 70.34, "gamma": 73.93}, "sites": [["Ag", "2i", 0.1939, 0.0381, 0.4413], ["C", "2i", 0.0233, 0.6699, 0.6964], ["C", "2i", 0.0223, 0.1957, 0.0676], ["C", "2i", 0.0921, 0.6467, 0.9097], ["C", "2i", 0.1075, 0.1097, 0.1654], ["C", "2i", 0.1121, 0.5763, 0.7906], ["C", "2i", 0.3389, 0.9492, 0.6926], ["C", "2i", 0.438, 0.8561, 0.7817], ["C", "2i", 0.4415, 0.356, 0.3763], ["C", "2i", 0.457, 0.7437, 0.5405], ["C", "2i", 0.4513, 0.3015, 0.2535], ["O", "2i", 0.0711, 0.3001, 0.615], ["O", "2i", 0.1583, 0.6649, 0.191], ["O", "2i", 0.1985, 0.7466, 0.3659], ["O", "2i", 0.2187, 0.4212, 0.7668], ["O", "2i", 0.4202, 0.924, 0.8955], ["O", "2i", 0.4649, 0.3156, 0.9365], ["N", "2i", 0.082, 0.1761, 0.2824], ["N", "2i", 0.0971, 0.7039, 0.3133], ["N", "2i", 0.347, 0.8936, 0.576], ["H", "2i", 0.0388, 0.6212, 0.6008], ["H", "2i", 0.0453, 0.1392, 0.9741], ["H", "2i", 0.1628, 0.5776, 0.9831], ["H", "2i", 0.1732, 0.373, 0.7062], ["H", "2i", 0.1977, -0.0136, 0.1512], ["H", "2i", 0.2503, 0.0712, 0.7177], ["H", "2i", 0.3557, 0.4768, 0.4077], ["H", "2i", 0.3751, 0.3776, 0.1856], ["H", "2i", 0.3901, 0.3209, 0.8763], ["H", "2i", 0.4117, 0.6696, 0.123], ["H", "2i", 0.4802, 0.8403, 0.9581], ["H", "2i", 0.4608, 0.7046, 0.4443]], "relaxed_in": "r²SCAN+rVV10", "starting_structure": "a measured one from the Crystallography Open Database"}, "values": {"sites": {"Ag": {"Vzz_1e21_V_per_m2": -22.5, "asymmetry": 0.29}, "C1": {"Vzz_1e21_V_per_m2": -2.08, "asymmetry": 0.89}, "C2": {"Vzz_1e21_V_per_m2": 3.06, "asymmetry": 0.02}, "C3": {"Vzz_1e21_V_per_m2": 3.24, "asymmetry": 0.15}, "C4": {"Vzz_1e21_V_per_m2": -2.48, "asymmetry": 0.82}, "C5": {"Vzz_1e21_V_per_m2": -3.49, "asymmetry": 0.09}, "C6": {"Vzz_1e21_V_per_m2": -1.92, "asymmetry": 0.91}, "C7": {"Vzz_1e21_V_per_m2": -3.34, "asymmetry": 0.3}, "C8": {"Vzz_1e21_V_per_m2": 3.08, "asymmetry": 0.04}, "C9": {"Vzz_1e21_V_per_m2": -2.38, "asymmetry": 0.72}, "C10": {"Vzz_1e21_V_per_m2": 2.93, "asymmetry": 0.17}, "O1": {"Vzz_1e21_V_per_m2": 21.7, "asymmetry": 0.66, "isotope": "17O", "quadrupole_coupling_size_MHz": 13.5, "highest_NQR_line_MHz": 3.77}, "O2": {"Vzz_1e21_V_per_m2": 21.3, "asymmetry": 0.84, "isotope": "17O", "quadrupole_coupling_size_MHz": 13.2, "highest_NQR_line_MHz": 3.58}, "O3": {"Vzz_1e21_V_per_m2": 21.1, "asymmetry": 0.96, "isotope": "17O", "quadrupole_coupling_size_MHz": 13.0, "highest_NQR_line_MHz": 3.47}, "O4": {"Vzz_1e21_V_per_m2": 14.8, "asymmetry": 0.83, "isotope": "17O", "quadrupole_coupling_size_MHz": 9.15, "highest_NQR_line_MHz": 2.49}, "O5": {"Vzz_1e21_V_per_m2": 14.7, "asymmetry": 0.52, "isotope": "17O", "quadrupole_coupling_size_MHz": 9.07, "highest_NQR_line_MHz": 2.6}, "O6": {"Vzz_1e21_V_per_m2": -13.9, "asymmetry": 0.81, "isotope": "17O", "quadrupole_coupling_size_MHz": 8.6, "highest_NQR_line_MHz": 2.35}, "N1": {"Vzz_1e21_V_per_m2": -6.06, "asymmetry": 0.17, "Vzz_axis": "at 61° to its shortest bond (to C)", "isotope": "14N", "quadrupole_coupling_size_MHz": 2.99, "highest_NQR_line_MHz": 2.38}, "N2": {"Vzz_1e21_V_per_m2": -0.53, "asymmetry": 0.77, "Vzz_axis": "at 85° to its shortest bond (to O)", "isotope": "14N", "quadrupole_coupling_size_MHz": 0.264, "highest_NQR_line_MHz": 0.248}, "N3": {"Vzz_1e21_V_per_m2": -6.15, "asymmetry": 0.21, "Vzz_axis": "at 61° to its shortest bond (to C)", "isotope": "14N", "quadrupole_coupling_size_MHz": 3.04, "highest_NQR_line_MHz": 2.44}, "H1": {"Vzz_1e21_V_per_m2": 2.79, "asymmetry": 0.1, "isotope": "2H", "quadrupole_coupling_size_MHz": 0.192, "highest_NQR_line_MHz": 0.149}, "H2": {"Vzz_1e21_V_per_m2": 2.91, "asymmetry": 0.04, "isotope": "2H", "quadrupole_coupling_size_MHz": 0.201, "highest_NQR_line_MHz": 0.153}, "H3": {"Vzz_1e21_V_per_m2": 2.83, "asymmetry": 0.04, "isotope": "2H", "quadrupole_coupling_size_MHz": 0.195, "highest_NQR_line_MHz": 0.148}, "H4": {"Vzz_1e21_V_per_m2": 2.82, "asymmetry": 0.18, "isotope": "2H", "quadrupole_coupling_size_MHz": 0.195, "highest_NQR_line_MHz": 0.155}, "H5": {"Vzz_1e21_V_per_m2": 2.84, "asymmetry": 0.08, "isotope": "2H", "quadrupole_coupling_size_MHz": 0.196, "highest_NQR_line_MHz": 0.151}, "H6": {"Vzz_1e21_V_per_m2": 2.83, "asymmetry": 0.08, "isotope": "2H", "quadrupole_coupling_size_MHz": 0.196, "highest_NQR_line_MHz": 0.151}, "H7": {"Vzz_1e21_V_per_m2": 2.84, "asymmetry": 0.06, "isotope": "2H", "quadrupole_coupling_size_MHz": 0.197, "highest_NQR_line_MHz": 0.151}, "H8": {"Vzz_1e21_V_per_m2": 2.8, "asymmetry": 0.06, "isotope": "2H", "quadrupole_coupling_size_MHz": 0.194, "highest_NQR_line_MHz": 0.148}, "H9": {"Vzz_1e21_V_per_m2": 3.94, "asymmetry": 0.11, "isotope": "2H", "quadrupole_coupling_size_MHz": 0.272, "highest_NQR_line_MHz": 0.212}, "H10": {"Vzz_1e21_V_per_m2": 3.63, "asymmetry": 0.12, "isotope": "2H", "quadrupole_coupling_size_MHz": 0.251, "highest_NQR_line_MHz": 0.196}, "H11": {"Vzz_1e21_V_per_m2": 2.56, "asymmetry": 0.15, "isotope": "2H", "quadrupole_coupling_size_MHz": 0.177, "highest_NQR_line_MHz": 0.14}, "H12": {"Vzz_1e21_V_per_m2": 2.83, "asymmetry": 0.09, "isotope": "2H", "quadrupole_coupling_size_MHz": 0.195, "highest_NQR_line_MHz": 0.151}}}, "ground_state": {"method": "r²SCAN+rVV10", "program": "dft", "energy_above_hull_meV_per_atom": 343, "magnetic_order": "none"}, "notes_on_the_results": {"notes": ["By Löwdin's projections, N1's p orbital along the axis of Vzz holds 1.54 electrons, and the two across it 1.20 each on average; N2's p orbital along the axis of Vzz holds 1.17 electrons, and the two across it 0.98 each on average; N3's p orbital along the axis of Vzz holds 1.55 electrons, and the two across it 1.20 each on average. These counts move charge from anions to cations, so they compare only between sites with like neighbours, and to about 0.03 electron. In our tests such counts followed large changes of a gradient, but not always those of about 10%.", "Where the asymmetry is near 1, Vzz's sign and axis say little.", "The remaining notes are on the crystal's structure and ground state.", "Its volume ends 8% smaller than in the measured structure from which it began. The calculation leaves out thermal and zero-point expansion."]}, "run_times": {"this_property": ["r²SCAN+rVV10 single point with electric field gradients (64 atoms, 75 k-points): 43 s on 16 vCPUs (Intel Xeon).", "r²SCAN+rVV10 single point (64 atoms, 75 k-points): 32 s on 16 vCPUs (AMD EPYC).", "Together these used 20 vCPU-minutes."]}}